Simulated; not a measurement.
{"series": "Exchange of hydroxide, oxide or water for L, with a charge of 0, to give Mo(VI) with 1 × L, at a net charge of −2", "what_changes": "the ligand L", "about": "These values are gathered from the members' own records, and the series may have further members that aren't given here. A pair of members is compared in the methods that have both. The methods disagree on it if two put it in opposite orders, each by more than any stated margin, and it's otherwise too close to tell if one is within that margin. Signs are counted likewise. A percentage is null where the mean size is within the margin. Agreement between methods doesn't show that they're right.", "quantities": [{"quantity": "log₁₀ K of exchange, with 12 outer waters", "methods_and_checks": ["Single points in def2-TZVPD and SMD water, with any CCSD(T) in a local approximation (DLPNO) and near its basis limit, on B3LYP-D4's structures and vibrations of the lowest forms that a learned potential proposed, at 25 °C. Any CCSD(T) has ωB97M-V's outer waters. All methods share their arrangements, which scatter by about 6 kJ/mol a solute, so small differences between members may be chance. We found too few measured constants of this sort to check it. As a rough guide, this is the check of our binding constants. Against 553 binding constants that were measured, or follow from measured constants, ωB97M-V's values with 12 outer waters were 2.5 powers of ten off on average (50% of their mean size), with a mean error of +1.8.", {"for": ["L-lactate, as C₃H₆O₃", "L-malate, as C₄H₆O₅", "L-tartrate, as C₄H₆O₆", "acetate, as C₂H₄O₂", "acetohydroxamate, as C₂H₅NO₂", "catecholate, as C₆H₆O₂", "glycinate, as C₂H₅NO₂", "glycolate, as C₂H₄O₃", "malonate, as C₃H₄O₄", "maltolate, as C₆H₆O₃", "peroxide, as H₂O₂", "phenolate, as C₆H₆O", "phosphate, as H₃PO₄", "picolinate, as C₆H₅NO₂", "salicylate, as C₇H₆O₃", "silicate, as H₄SiO₄"], "about": "The local approximation can err more for a metal's oxo ions than for other species. On seven such reactions it was within 0.04 eV of canonical CCSD(T) for four, and off by 1.0, 2.2 and 2.3 powers of ten for the rest, the last being for HMnO₄'s pKa with no outer waters, which it puts at −2.0 against the canonical −4.3 (about 50% off)."}], "members": [{"member": "8-hydroxyquinolinate, as C₉H₇NO", "note": "[MoO₄]²⁻ + C₉H₇NO ⇌ [MoO₃(C₉H₆NO)(OH)]²⁻.", "ωB97M-V": 0.3, "PBE0-D3(BJ)": -3.2, "r²SCAN-D4": -0.9}, {"member": "L-lactate, as C₃H₆O₃", "note": "[MoO₄]²⁻ + C₃H₆O₃ ⇌ [MoO₃(C₃H₄O₃)]²⁻ + H₂O.", "ωB97M-V": 4.4, "PBE0-D3(BJ)": 2.7, "r²SCAN-D4": 2.9}, {"member": "L-malate, as C₄H₆O₅", "note": "[MoO₄]²⁻ + C₄H₆O₅ ⇌ [MoO₂(C₄H₃O₅)(OH)]²⁻ + H₂O.", "ωB97M-V": 7.0, "PBE0-D3(BJ)": 4.2, "r²SCAN-D4": 4.7, "CCSD(T)": 7.4}, {"member": "L-tartrate, as C₄H₆O₆", "note": "[MoO₄]²⁻ + C₄H₆O₆ ⇌ [MoO₂(C₄H₃O₆)(OH)(H₂O)]²⁻.", "ωB97M-V": 7.6, "PBE0-D3(BJ)": 3.9, "r²SCAN-D4": 6.0, "CCSD(T)": 7.8}, {"member": "acetate, as C₂H₄O₂", "note": "[MoO₄]²⁻ + C₂H₄O₂ ⇌ [MoO₃(C₂H₃O₂)(OH)]²⁻. Its record lists a doubt.", "ωB97M-V": -1.4, "PBE0-D3(BJ)": -3.8, "r²SCAN-D4": -3.1, "CCSD(T)": -1.3}, {"member": "acetohydroxamate, as C₂H₅NO₂", "note": "[MoO₄]²⁻ + C₂H₅NO₂ ⇌ [MoO₃(C₂H₃NO₂)]²⁻ + H₂O.", "ωB97M-V": -2.2, "PBE0-D3(BJ)": -3.8, "r²SCAN-D4": -2.1}, {"member": "catecholate, as C₆H₆O₂", "note": "[MoO₄]²⁻ + C₆H₆O₂ ⇌ [MoO₃(C₆H₄O₂)]²⁻ + H₂O.", "PBE0-D3(BJ)": -1.5, "r²SCAN-D4": -0.6}, {"member": "citrate, as C₆H₈O₇", "note": "[MoO₄]²⁻ + C₆H₈O₇ ⇌ [MoO₂(C₆H₅O₇)(OH)]²⁻ + H₂O.", "ωB97M-V": 7.0, "r²SCAN-D4": 4.8}, {"member": "ethylene glycol, as C₂H₆O₂", "note": "[MoO₄]²⁻ + C₂H₆O₂ ⇌ [MoO₃(C₂H₄O₂)(H₂O)]²⁻.", "ωB97M-V": -5.3, "PBE0-D3(BJ)": -7.1, "r²SCAN-D4": -4.5}, {"member": "fluoride, as HF", "note": "[MoO₄]²⁻ + HF + H₂O ⇌ [MoO₃F(OH)(H₂O)]²⁻.", "ωB97M-V": -2.0, "PBE0-D3(BJ)": -6.8, "r²SCAN-D4": -4.2}, {"member": "glycinate, as C₂H₅NO₂", "note": "[MoO₄]²⁻ + C₂H₅NO₂ ⇌ [MoO₃(C₂H₄NO₂)(OH)]²⁻.", "ωB97M-V": -6.7, "PBE0-D3(BJ)": -8.7, "r²SCAN-D4": -8.8, "CCSD(T)": -6.6}, {"member": "glycolate, as C₂H₄O₃", "note": "[MoO₄]²⁻ + C₂H₄O₃ ⇌ [MoO₃(C₂H₂O₃)]²⁻ + H₂O.", "ωB97M-V": 3.0, "PBE0-D3(BJ)": 1.7, "r²SCAN-D4": 2.0, "CCSD(T)": 4.2}, {"member": "malonate, as C₃H₄O₄", "note": "[MoO₄]²⁻ + C₃H₄O₄ ⇌ [MoO₃(C₃H₂O₄)(H₂O)]²⁻.", "ωB97M-V": 6.0, "PBE0-D3(BJ)": 2.1, "CCSD(T)": 7.4}, {"member": "maltolate, as C₆H₆O₃", "note": "[MoO₄]²⁻ + C₆H₆O₃ ⇌ [MoO₃(C₆H₅O₃)(OH)]²⁻.", "ωB97M-V": -1.4, "PBE0-D3(BJ)": -3.6, "r²SCAN-D4": 0.3, "CCSD(T)": 1.2}, {"member": "oxalate, as C₂H₂O₄", "note": "[MoO₄]²⁻ + C₂H₂O₄ ⇌ [MoO₃(C₂O₄)(H₂O)]²⁻.", "ωB97M-V": 9.1, "PBE0-D3(BJ)": 5.6, "r²SCAN-D4": 7.2}, {"member": "peroxide, as H₂O₂", "note": "[MoO₄]²⁻ + H₂O₂ ⇌ [MoO₃(O₂)]²⁻ + H₂O.", "ωB97M-V": 0.2, "PBE0-D3(BJ)": -0.3, "r²SCAN-D4": 0.6, "CCSD(T)": 1.9}, {"member": "phenolate, as C₆H₆O", "note": "[MoO₄]²⁻ + C₆H₆O ⇌ [MoO₃(C₆H₅O)(OH)]²⁻.", "ωB97M-V": -5.6, "PBE0-D3(BJ)": -7.2, "r²SCAN-D4": -6.1, "CCSD(T)": -4.0}, {"member": "phosphate, as H₃PO₄", "note": "[MoO₄]²⁻ + H₃PO₄ ⇌ [MoO₃(HPO₄)]²⁻ + H₂O.", "ωB97M-V": 3.4, "PBE0-D3(BJ)": 2.0, "r²SCAN-D4": 0.8, "CCSD(T)": 4.5}, {"member": "picolinate, as C₆H₅NO₂", "note": "[MoO₄]²⁻ + C₆H₅NO₂ ⇌ [MoO₃(C₆H₄NO₂)(OH)]²⁻.", "ωB97M-V": 0.2, "PBE0-D3(BJ)": -3.4, "r²SCAN-D4": -1.3}, {"member": "salicylate, as C₇H₆O₃", "note": "[MoO₄]²⁻ + C₇H₆O₃ ⇌ [MoO₃(C₇H₄O₃)(H₂O)]²⁻.", "ωB97M-V": 3.0, "r²SCAN-D4": 2.0}, {"member": "silicate, as H₄SiO₄", "note": "[MoO₄]²⁻ + H₄SiO₄ ⇌ [MoO₃(H₂SiO₄)]²⁻ + H₂O.", "ωB97M-V": -4.0, "PBE0-D3(BJ)": -5.0, "r²SCAN-D4": -5.7, "CCSD(T)": -3.6}]}, {"quantity": "log₁₀ K of exchange, with no outer waters", "methods_and_checks": ["Single points in def2-TZVPD and SMD water, with any CCSD(T) in a local approximation (DLPNO) and near its basis limit, on B3LYP-D4's structures and vibrations of the lowest forms that a learned potential proposed, at 25 °C. Each species' form was chosen by ωB97M-V, allowing for outer waters, and so needn't be its lowest without them, or in another method. We found too few measured constants of this sort to check it. As a rough guide, this is the check of our binding constants. Against 553 binding constants that were measured, or follow from measured constants, ωB97M-V's values with no outer waters were 9.3 powers of ten off on average (185% of their mean size), with a mean error of +9.3.", {"for": ["L-lactate, as C₃H₆O₃", "L-malate, as C₄H₆O₅", "L-tartrate, as C₄H₆O₆", "acetate, as C₂H₄O₂", "acetohydroxamate, as C₂H₅NO₂", "catecholate, as C₆H₆O₂", "ethylene glycol, as C₂H₆O₂", "fluoride, as HF", "glycinate, as C₂H₅NO₂", "glycolate, as C₂H₄O₃", "malonate, as C₃H₄O₄", "maltolate, as C₆H₆O₃", "oxalate, as C₂H₂O₄", "peroxide, as H₂O₂", "phenolate, as C₆H₆O", "phosphate, as H₃PO₄", "picolinate, as C₆H₅NO₂", "salicylate, as C₇H₆O₃", "silicate, as H₄SiO₄"], "about": "The local approximation can err more for a metal's oxo ions than for other species. On seven such reactions it was within 0.04 eV of canonical CCSD(T) for four, and off by 1.0, 2.2 and 2.3 powers of ten for the rest, the last being for HMnO₄'s pKa with no outer waters, which it puts at −2.0 against the canonical −4.3 (about 50% off)."}]}, {"quantity": "the product's shortest bond from the centre to that ligand, in Å", "methods_and_checks": ["B3LYP-D4 in C-PCM water, with no outer waters. Each species' form was chosen by ωB97M-V, allowing for outer waters, and so needn't be its lowest without them, or in another method."], "members": [{"member": "8-hydroxyquinolinate, as C₉H₇NO", "note": "In [MoO₃(C₉H₆NO)(OH)]²⁻.", "B3LYP-D4": 2.208}, {"member": "L-lactate, as C₃H₆O₃", "note": "In [MoO₃(C₃H₄O₃)]²⁻.", "B3LYP-D4": 1.964}, {"member": "L-malate, as C₄H₆O₅", "note": "In [MoO₂(C₄H₃O₅)(OH)]²⁻.", "B3LYP-D4": 1.943}, {"member": "L-tartrate, as C₄H₆O₆", "note": "In [MoO₂(C₄H₃O₆)(OH)(H₂O)]²⁻.", "B3LYP-D4": 1.939}, {"member": "acetate, as C₂H₄O₂", "note": "In [MoO₃(C₂H₃O₂)(OH)]²⁻.", "B3LYP-D4": 2.482}, {"member": "acetohydroxamate, as C₂H₅NO₂", "note": "In [MoO₃(C₂H₃NO₂)]²⁻.", "B3LYP-D4": 2.025}, {"member": "catecholate, as C₆H₆O₂", "note": "In [MoO₃(C₆H₄O₂)]²⁻.", "B3LYP-D4": 2.066}, {"member": "citrate, as C₆H₈O₇", "note": "In [MoO₂(C₆H₅O₇)(OH)]²⁻.", "B3LYP-D4": 1.946}, {"member": "ethylene glycol, as C₂H₆O₂", "note": "In [MoO₃(C₂H₄O₂)]²⁻.", "B3LYP-D4": 2.042}, {"member": "fluoride, as HF", "note": "In [MoO₃F(OH)]²⁻.", "B3LYP-D4": 2.148}, {"member": "glycinate, as C₂H₅NO₂", "note": "In [MoO₃(C₂H₄NO₂)(OH)]²⁻.", "B3LYP-D4": 2.578}, {"member": "glycolate, as C₂H₄O₃", "note": "In [MoO₃(C₂H₂O₃)]²⁻.", "B3LYP-D4": 1.969}, {"member": "malonate, as C₃H₄O₄", "note": "In [MoO₃(C₃H₂O₄)(H₂O)]²⁻.", "B3LYP-D4": 2.198}, {"member": "maltolate, as C₆H₆O₃", "note": "In [MoO₃(C₆H₅O₃)(OH)]²⁻.", "B3LYP-D4": 2.211}, {"member": "oxalate, as C₂H₂O₄", "note": "In [MoO₃(C₂O₄)]²⁻.", "B3LYP-D4": 2.102}, {"member": "peroxide, as H₂O₂", "note": "In [MoO₃(O₂)]²⁻.", "B3LYP-D4": 1.979}, {"member": "phenolate, as C₆H₆O", "note": "In [MoO₃(C₆H₅O)(OH)]²⁻.", "B3LYP-D4": 2.232}, {"member": "phosphate, as H₃PO₄", "note": "In [MoO₃(HPO₄)]²⁻.", "B3LYP-D4": 1.921}, {"member": "picolinate, as C₆H₅NO₂", "note": "In [MoO₃(C₆H₄NO₂)(OH)]²⁻.", "B3LYP-D4": 2.278}, {"member": "salicylate, as C₇H₆O₃", "note": "In [MoO₃(C₇H₄O₃)(H₂O)]²⁻.", "B3LYP-D4": 2.077}, {"member": "silicate, as H₄SiO₄", "note": "In [MoO₃(H₂SiO₄)]²⁻.", "B3LYP-D4": 1.882}]}]}